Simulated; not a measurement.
{"formula": "RbYGeS4", "space_group": "P2_1/m", "property": "refractive index and optical absorption", "method": {"name": "r²SCAN+rVV10 by independent particles, moved to HSE06's gap, without excitons, local fields, phonons or spin–orbit coupling", "program": "dft", "known_error": "In our tests on 54 crystals with direct gaps over 1.2 eV, it missed the refractive index measured below the gap by 3% on average, while Abbe numbers were about a quarter too high, and absorption near the edge was often only half the measured."}, "notes": ["The onsets share the error of HSE06's gap. In our tests on 150 semiconductors to which it gave 1 to 4 eV, HSE06 missed the measured gap by 0.3 eV on average, and was up to about 1 eV too narrow in ionic ones.", "The remaining notes are on the crystal's structure and ground state.", "The gap in r²SCAN+rVV10 is typically 20 to 30% too narrow, by our tests."], "values": {"refractive_index_at_long_wavelengths": 2.19, "electronic_permittivity": 4.78, "refractive_index_at_589_nm": 2.27, "refractive_index_at_589_nm_by_polarisation": {"at 32° from c": 2.22, "along b": 2.27, "at 13° from a": 2.34}, "birefringence_at_long_wavelengths": 0.096, "birefringence_at_589_nm": 0.118, "abbe_number": 18, "onset_of_direct_absorption_at_1_per_μm_eV": 3.68, "onset_above_band_gap_eV": 0.54, "onset_of_direct_absorption_at_10_per_μm_eV": 4.24, "direct_absorption_at_589_nm_per_μm": 0, "efficiency_of_an_ideal_solar_cell_0.5_μm_thick_by_direct_absorption_percent": 0.8}, "structure": {"cell": {"a": 6.428, "b": 6.647, "c": 8.896, "beta": 108.49}, "sites": [["Rb", "2e", 0.2437, 0.25, 0.4406], ["Y", "2e", 0.2722, 0.25, 0.9487], ["Ge", "2e", 0.7213, 0.25, 0.829], ["S", "2e", 0.9187, 0.25, 0.67], ["S", "2e", 0.9357, 0.25, 0.0765], ["S", "4f", 0.4896, 0.506, 0.7942]], "relaxed_in": "r²SCAN+rVV10", "starting_structure": "a calculated one from the Alexandria database"}, "ground_state": {"method": "r²SCAN+rVV10", "program": "dft", "energy_above_hull_meV_per_atom": 0, "magnetic_order": "none"}, "notes_on_the_results": {"notes": ["Every transition is moved up by 0.65 eV, which makes the least direct gap 3.26 eV, as in HSE06. The band gap in HSE06 is 3.14 eV, and without phonons nothing is absorbed between the two.", "The transition across r²SCAN+rVV10's least direct gap, at Γ, is forbidden or nearly so: its Kane energy 2|p|²/m is under 0.01 eV. The first transition at that point whose mean Kane energy is 1 eV or more lies 0.80 eV higher.", "Direct absorption that is under 1 per μm, but can still matter in a thick piece, begins at the least direct gap of 3.26 eV.", "Some polarisation reaches 1 per μm at 3.63 eV, and at 3.98 eV all of them do, a spread of 0.35 eV. The first polarisation lies along b and the last at 52° from c, 90° apart.", "Up to 10 eV, the mean ε₂, smoothed by 0.1 eV, has a peak of 8.8 at 7.2 eV.", "Sunlight (AM1.5G) offers 1.2 mA/cm² above the band gap of 3.14 eV, of which a film 500 nm thick on a mirror, with no reflection at its front, absorbs 0.3 by direct transitions. With only the radiative loss of a perfect absorber with that gap, a film's efficiency would be 0.8%."]}, "run_times": {"this_property": ["HSE06 single point with band energies (14 atoms, 24 k-points, bands at 4 k-points): 14 s on 16 vCPUs (Intel Xeon).", "r²SCAN+rVV10 single point with independent-particle optics (14 atoms, 54 k-points, 134 bands, k·p interpolation between the k-points): 95 s on 4 vCPUs (Intel Xeon).", "r²SCAN+rVV10 single point with independent-particle optics (14 atoms, 54 k-points, 1 k-point for the optics, 39 empty bands): 41 s on 4 vCPUs (Intel Xeon).", "Together these used 13 vCPU-minutes."]}}